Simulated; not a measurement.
{"formula": "SrNi2Fe(PO4)3", "space_group": "Imma", "property": "dielectric response", "method": {"name": "r²SCAN+U (U = 2.4 eV on Ni and 2.5 eV on Fe) finite displacements for the vibrations and the Born charges, by forces and Berry phases, and PBEsol+U (U = 3.5 eV on Fe and 6.2 eV on Ni) perturbation theory for the electronic permittivity, at 0 K, in its magnetic order", "program": "dft", "known_error": "In our tests on magnetic insulators, nearly all with a U, PBEsol's electronic permittivity on its own structures was typically 17% above the measured one (17 crystals, whose mean errors ran from 5 to 40%), and in CrN, where it stood in as it does here, both permittivities were about 35% above those of one measured film."}, "notes": ["The indices and the reflectance, at normal incidence, hold well below the gap and above the vibrations, and the polarisability is by Clausius and Mossotti's relation. A single permittivity is a mean over directions, and the single index and the reflectance follow from the mean electronic permittivity. The principal indices are listed lowest first, and the birefringence is their spread.", "Tensors have x along a and y in the plane of a and b, and a Born tensor is that of the atom at its site's listed position, with a row for each direction of the field. An element's sites are numbered in the structure's order.", "The listed frequencies are harmonic, at Γ and transverse, with each degenerate set given once. Stability away from Γ wasn't calculated.", "The remaining notes are on the crystal's structure and ground state.", "In our tests on oxides, the gap in r²SCAN with a U missed measured ones by 0.5 eV on average, and was about as often too wide as too narrow.", "r²SCAN+U can choose the wrong magnetic order, or give one to a crystal that really has none."], "structure": {"cell": {"a": 10.401, "b": 13.163, "c": 6.519}, "sites": [["Sr", "4e", 0, 0.25, 0.4086], ["Ni", "8g", 0.25, 0.6335, 0.25], ["Fe", "4a", 0, 0, 0], ["P", "4e", 0, 0.25, 0.9135], ["P", "8g", 0.25, 0.0714, 0.25], ["O", "8h", 0, 0.1558, 0.0505], ["O", "8i", 0.118, 0.25, 0.7682], ["O", "16j", 0.1383, 0.0066, 0.7935], ["O", "16j", 0.2112, 0.1356, 0.4339]], "relaxed_in": "r²SCAN+U (U = 2.4 eV on Ni and 2.5 eV on Fe)", "starting_structure": "a calculated one from the Materials Project"}, "values": {"static_permittivity": 8.83, "electronic_permittivity": 3.61, "ionic_permittivity": 5.22, "refractive_index": 1.9, "principal_refractive_indices": [1.88, 1.885, 1.932], "birefringence": 0.052, "reflectance_below_the_gap": 0.096, "electronic_polarisability_Å3_per_formula_unit": 24.8, "static_permittivity_tensor": [[9.49, 0, 0], [0, 9.04, 0], [0, 0, 7.96]], "electronic_permittivity_tensor": [[3.73, 0, 0], [0, 3.53, 0], [0, 0, 3.55]], "born_charges_e": [{"site": "Sr", "mean": 2.57, "tensor": [[2.69, 0, 0], [0, 2.33, 0], [0, 0, 2.7]]}, {"site": "Ni", "mean": 2.19, "tensor": [[1.79, 0, 0.08], [0, 2.4, 0], [0.1, 0, 2.38]]}, {"site": "Fe", "mean": 4.0, "tensor": [[4.94, 0, 0], [0, 3.61, 0.41], [0, -0.21, 3.45]]}, {"site": "P1", "mean": 3.75, "tensor": [[3.79, 0, 0], [0, 4.0, 0], [0, 0, 3.46]]}, {"site": "P2", "mean": 3.66, "tensor": [[3.69, 0, 0.01], [0, 3.57, 0], [0.6, 0, 3.74]]}, {"site": "O1", "mean": -1.9, "tensor": [[-1.19, 0, 0], [0, -2.93, 0.47], [0, 0.39, -1.57]]}, {"site": "O2", "mean": -1.83, "tensor": [[-2.3, 0, 0.6], [0, -1.61, 0], [0.47, 0, -1.58]]}, {"site": "O3", "mean": -1.93, "tensor": [[-2.52, 0.41, 0.81], [0.27, -1.73, -0.08], [1.0, -0.2, -1.55]]}, {"site": "O4", "mean": -1.71, "tensor": [[-1.33, 0.25, 0.08], [0.35, -1.47, -0.47], [0.08, -0.53, -2.33]]}], "infrared_active_frequencies_cm-1": [106, 107, 134, 135, 149, 165, 175, 177, 183, 205, 226, 232, 236, 241, 245, 257, 279, 284, 288, 293, 304, 308, 319, 401, 416, 425, 465, 484, 521, 532, 562, 576, 581, 597, 619, 650, 875, 885, 931, 962, 977, 1046, 1049, 1070, 1107, 1109], "permittivity_that_each_adds": [0.33, 0.54, 0.14, 0.05, 0.0, 0.01, 0.18, 0.01, 0.01, 0.16, 0.36, 0.31, 0.03, 0.02, 0.41, 0.16, 0.05, 0.18, 0.08, 0.23, 0.22, 0.0, 0.27, 0.04, 0.05, 0.29, 0.0, 0.0, 0.12, 0.06, 0.01, 0.01, 0.0, 0.1, 0.04, 0.04, 0.22, 0.06, 0.03, 0.01, 0.08, 0.06, 0.14, 0.02, 0.01, 0.09], "other_optical_frequencies_cm-1": [87, 95, 103, 111, 129, 141, 150, 153, 159, 189, 197, 200, 224, 225, 226, 238, 240, 242, 250, 257, 264, 272, 273, 284, 287, 291, 292, 302, 312, 325, 374, 383, 433, 436, 443, 447, 462, 463, 485, 492, 495, 513, 538, 557, 557, 579, 590, 617, 640, 650, 662, 865, 924, 928, 948, 952, 973, 997, 1025, 1039, 1084, 1092, 1094, 1097, 1114], "highest_polar_longitudinal_frequency_cm-1": 1173}, "ground_state": {"method": "r²SCAN+U", "program": "dft", "energy_above_hull_meV_per_atom": 0, "magnetic_order": "antiferromagnetic"}, "notes_on_the_results": {"notes": ["Perturbation theory here doesn't take r²SCAN with spin, so the electronic permittivity is PBEsol+U's, on the same structure. HSE06 gave no electronic permittivity. One of its runs stopped before its end. So PBEsol stood in for HSE06, with a U of 3.5 eV on Fe and 6.2 eV on Ni. In our tests PBEsol+U's value was 8 to 34% above HSE06's in seven magnets, and 81% in one with a narrow gap, so it doesn't compare well with another crystal's in HSE06.", "Of the 5.22 that the ions add to the mean permittivity, 0.54 comes from the vibration at 107 cm⁻¹ (kinetic energy 81% Sr). The lowest vibration that adds 0.1 or more is at 106 cm⁻¹ (59% Sr, 23% Ni and 12% O), and adds 0.33. The polar vibrations' mean frequency, weighted by what each adds and taken over inverse squares, is 195 cm⁻¹.", "The lowest optical vibration's kinetic energy is 88% Sr, and the highest one's 59% O and 41% P.", "The structure's symmetry forbids piezoelectricity.", "For comparison, the crystal was relaxed again and calculated wholly in PBEsol, with a U of 3.5 eV on Fe and 6.2 eV on Ni. Its volume there is 0.2% smaller. That gives a mean electronic permittivity of 3.62 and a static one of 9.43, with the lowest vibration at 85 cm⁻¹. That relaxation, and any run in PBEsol with phonons or Berry phases, count in this record's times, but not in its values."]}, "run_times": {"this_property": ["r²SCAN+U finite-difference Γ-point phonons with their ground state (76 atoms, 16 k-points, spin-polarised): 2.9 h on 16 vCPUs (AMD EPYC).", "r²SCAN+U single point with Berry-phase polarisation, 35 runs (76 atoms, 45 k-points, spin-polarised): 7.2 to 20 min each on 32 vCPUs (AMD EPYC), summing to 8.8 h.", "HSE06 single point (76 atoms, 8 k-points, spin-polarised): 3.9 min on 16 vCPUs (AMD EPYC).", "HSE06 DFPT permittivity and Born charges with their ground state, unfinished (76 atoms, 8 k-points, spin-polarised): 10 h on 32 vCPUs (AMD EPYC).", "PBEsol+U single point, 3 runs (76 atoms, spin-polarised): from 38 s (12 k-points) to 71 s (54 k-points) on 16 vCPUs (AMD EPYC), summing to 2.5 min.", "PBEsol+U single point with band energies, 4 runs (76 atoms, 54 k-points, spin-polarised): from 62 s (bands at 14 k-points) to 1.7 min (bands at 40 k-points) on 16 vCPUs (AMD EPYC), summing to 5.2 min.", "PBEsol+U DFPT permittivity and Born charges with their ground state (76 atoms, 16 k-points, 16-point k-mesh for the field's response in a reduced basis, spin-polarised): 19 min on 32 vCPUs (AMD EPYC).", "PBEsol+U relaxation (76 atoms, 12 k-points, spin-polarised, 5 steps): 28 s on 16 vCPUs (AMD EPYC).", "PBEsol+U DFPT Γ-point phonons, permittivity and Born charges with their ground state (76 atoms, 16 k-points, 16-point k-mesh for the field's response in a reduced basis, spin-polarised): 3.9 h on 32 vCPUs (AMD EPYC).", "Together these used 786 vCPU-hours."]}}